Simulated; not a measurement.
{"formula": "Li8P2S", "space_group": "Immm", "property": "orbital make-up of the electronic states", "method": {"name": "r²SCAN, with Löwdin's projections of the states", "program": "our DFT code", "known_error": "In our tests on 61 crystals, our DFT code and VASP agreed within 0.05 eV on a centre and 1 point on a share nine times in ten, but another choice of orbitals often changes a share by 10 to 60% of itself, and typically moves a centre by 0.1 eV, or by 0.3 for an early metal's d and 0.7 for a metal's p."}, "notes": ["Our DFT code projects the states on free atoms' orbitals, made orthogonal by Löwdin's method, and our own script averages over energy, so counts and shares are approximate.", "A shell's centre is the mean energy of the middle 80% of its filled states, over all its element's atoms, and its marks are the means around their 10% and 90% points. Its count includes its share of the bonds, so a formally empty shell has one too.", "Energies are from the valence-band top, and states are counted down to −17 eV. A shell may have gaps between its marks, so its centre is a mean and needn't be a level. Weight in a distant band can pull a mark far out, and the centre too.", "The shares of the highest filled and the lowest empty state are means over any states that are degenerate with them. Those within 0.3 eV can differ, since a flatter band nearby can outweigh that state.", "The remaining notes are on the crystal's structure and ground state.", "The gap in r²SCAN is typically 20 to 30% too narrow, by our tests."], "caution": "Some of these results are doubtful; see the notes after them.", "values": {"filled_shells": {"P 3p": {"electrons_per_atom": 5.0, "centre_eV": -1.56, "lower_mark_eV": -2.8, "upper_mark_eV": -0.5}, "S 3p": {"electrons_per_atom": 5.4, "centre_eV": -3.41, "lower_mark_eV": -4.0, "upper_mark_eV": -1.9}}, "shares_within_0.3_eV_of_the_valence_band_top_percent": {"P 3p": 90, "S 3p": 4, "the rest": 6}, "shares_within_0.3_eV_of_the_conduction_band_bottom_percent": {"P 3p": 2, "S 3p": 1, "the rest": 97}, "shares_of_the_highest_filled_state_percent": {"P 3p": 97, "the rest": 3}, "shares_of_the_lowest_empty_state_percent": {"P 3p": 1, "the rest": 99}}, "structure": {"cell": {"a": 4.19, "b": 5.758, "c": 12.715}, "sites": [["Li", "4g", 0, 0.272, 0], ["Li", "4i", 0, 0, 0.1931], ["Li", "8l", 0, 0.239, 0.3505], ["P", "4j", 0.5, 0, 0.3247], ["S", "2b", 0, 0.5, 0.5]], "relaxed_in": "r²SCAN", "starting_structure": "a calculated one from the Alexandria database"}, "ground_state": {"method": "r²SCAN", "program": "our DFT code", "energy_above_hull_meV_per_atom": 47, "magnetic_order": "none"}, "notes_on_the_results": {"notes": ["The rest of the states lies in shells that aren't named, such as most elements' outer s, or in no orbital, as between the atoms. At the conduction-band bottom it is so large that the named shells are a poor description. Most metals' empty p shells aren't projected on, so their neighbours' counts and shares take in part of that weight."]}, "run_times": {"this_property": ["Our DFT code, r²SCAN single point with density of states (11 atoms, 7×7×7 k-mesh, 14×14×14 k-mesh for the density of states): 20 s on 16 vCPUs (Intel Xeon)."]}}